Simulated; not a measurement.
{"property": "capture of carriers at a defect's level", "host": "wurtzite GaN", "formula": "GaN", "space_group": "P6_3mc", "defect": "B on a site of Ga next to Cd on a site of Ga", "symbol": "B_Ga–Cd_Ga", "level": "(+1/0)", "series": ["Capture at the levels of B_Ga–Cd_Ga in wurtzite GaN", "Capture at the (+1/0) level of B_Ga in wurtzite GaN, alone and with a neighbouring defect", "Capture at the (+1/0) level of Cd_Ga in wurtzite GaN, alone and with a neighbouring defect"], "method": "Every value is calculated by DFT, and not measured, in our plane-wave PAW DFT code. Each is under its method's name: the screened hybrid HSE06; DD-r²SCAN, which is r²SCAN with a share of 1/ε∞ = 0.184 of unscreened exact exchange; the middle-range hybrid HISS; or plain r²SCAN, whose gap is too narrow. The cell has 156 sites, on r²SCAN's lattice, with one mean-value k-point and smooth cutoffs centred on 480 eV (HSE06 and HISS) and 510 eV (DD-r²SCAN and r²SCAN). Each charge's start came from a search of many sites, shapes and spins in r²SCAN and HSE06, on an earlier build. HSE06 relaxed those starts. To find two states that a downhill path joins, one charge's structure is then given the other charge and relaxed. Each method relaxed both states at those spins, and followed each along the line through the minima, with closed shells kept unpolarised. Lower electronic states were searched for at both minima's structures, and not at the other points. The points take a looser SCF tolerance than the default, which moved a test's energy by under 0.2 meV. Where the carrier leaves its orbital on the defect, the difference of the two curves is extended as a straight line. Levels have Kumagai and Oba's correction (Phys. Rev. B 89, 195205), and count from that method's own band edges. The ions beyond the cell are added, as a second vibration that a point charge displaces, to the relaxation energies, Huang–Rhys factors, light, barriers and cross-sections. Cross-sections follow Alkauskas, Yan and Van de Walle (Phys. Rev. B 90, 075202), on each method's anharmonic curves. All take HSE06's electron–phonon coupling with the bands within 26 meV of the edge, uncorrected for the cell's charge, and a point charge's Sommerfeld factor at HSE06's harmonic mean mass. That analysis is by our own code. There is no spin–orbit coupling, dispersion term, vibrational entropy or narrowing of the gap by vibrations.", "lab_check": {"result": "This kind missed most of the marks that were set before it was compared with measurements. Only its levels passed. The figures are HSE06's, mostly for Si, Ge and GaN, and no gate oxide or silicon nitride was checked.", "levels": "Passed in HSE06 and DD-r²SCAN, and missed in the other two. 55 of 57 were found, and missed by 0.13 eV on average (10% of the gap), and by up to 0.67. DD-r²SCAN's missed by 0.13, HISS's by 0.18 and r²SCAN's by 0.28. Differences within a host missed by 0.14 eV, which is 90% of their mean size, though those over 0.2 eV had the right sign in 93% of pairs. The only three in oxides (Ga₂O₃ and ZnO) were all about 0.4 eV too shallow (34 to 71% of their depth). HSE06's gaps of GaN and AlN are 8% too narrow, and the other hybrids' 5 to 16% too wide. Oxides' gaps may be further off.", "relaxation_energies": "Missed. 20 were too large by 0.17 eV on average (53% of the measured mean), as an offset and not a factor, and the other hybrids' were larger still. In GaN about 0.07 eV of that comes from how the measured ones are defined. Changes within a host were good to 28%, and those over 0.1 eV had the right sign in 96% of pairs. Ten phonon energies were 37% too low, largely as they leave out the ions beyond the cell.", "light": "Missed. All 16 energies were too low, by 0.45 eV on average (17%; DD-r²SCAN's missed by 12% and HISS's by 11%) and by up to 1.3 in ZnO, though changes over 0.2 eV within a host all had the right sign. Ten widths in GaN were within 11% on average, but their order was unreliable.", "cross_sections": "Missed badly. 30 of 44 got a value. The 16 that release under three times their relaxation energy were off by a median factor of 10, and by up to 10⁵. The other 14 were off by a median factor of about 6,000, and by up to 10¹⁰ or more, nearly all too low, as were all 7 at attractive centres.", "barriers": "Missed. The cross-sections' own had a value for only 11, which missed by 0.02 eV on average, or as much as their size. Of the 16 classical barriers on the curves, 8 were under 0.1 eV, and the rest were 0.12 to 2.3 eV. So a high barrier or a small cross-section here doesn't show that the real capture is slow."}, "known_error": "A random sample, of 69 levels of 25 defects, was repeated in HSE06 in a cell about twice as large, at one k-point. In gaps over 2 eV the levels moved by 0.3% of the gap on average, the relaxation energies by 1.5% of their mean and the barriers by 5% of theirs. In narrower gaps those were 1.3%, 7% and 27%, the last mostly in a few cases. Cross-sections typically moved under twofold, but at worst by over 10⁵ (in Ge). By the later, fuller set of those repeats, about one in nine distances between the minima, and one in seven Huang–Rhys factors, moved by 10% or more. Searching 26 crossings in all coordinates changed their barriers by about 20% of their mean, and lowered 5 by over 0.1 eV. In a small cell, VASP's HSE06 repeated 172 sums of the two relaxation energies to 0.3% of their mean in the wider gaps, and to 0.5% in the narrower. In one more it ended in another electronic state, and was 55% higher. A barrier that rests on an extended curve is rough. Searching 61 defects again, with three times the random moves, found a lower state at 7 of their 183 stable charges (4%).", "definitions": "Q is the mass-weighted distance along the straight line from the higher charge's minimum (x = 0) to the lower's (x = 1). A charge's relaxation energy is its energy at the other's structure above its own minimum. Its phonon energy is from the cell's curvature along Q about that minimum, and its Huang–Rhys factor counts the phonons in its relaxation. A barrier on the curves is the least classical energy at which the two states meet, with the carrier at its band's edge. Tunnelling or a crossing off the line can make a real activation energy far lower, and a repulsive centre's field adds to it. Marcus's is (released − λ)²/4λ, for the mean relaxation energy λ, where the two are within twofold. A capture is inverted if it releases more than the final charge's relaxation energy. Light's energies are vertical ones, between the level and that band's edge. They're given where they lie in the gap and both charges keep the carrier on the defect, and don't show that it glows. A width is at half height, for a Gaussian. It takes one vibration along the line for all those in the cell, and so is narrower than they would give wherever soft and stiff ones both take part. A cross-section is for direct capture by many phonons alone, into one final structure, and is the coefficient over √(3kT/m), with the density-of-states mass. It leaves out capture through excited or hydrogen-like states, other vibrations, Auger capture and light, so a real one can be far larger. The carrier is taken to be in its band, though many oxides trap holes by themselves. A host's atom between the sites, with an empty site beside it, has sometimes just swung aside by about 1 Å, with its bonds whole. A small v is a vacancy.", "notes_with_values_in_HSE06_unless_they_name_another_method": ["Some of these results are doubtful; see the notes after them."], "band_gap_eV": {"HSE06": 3.21, "DD-r²SCAN": 3.69, "HISS": 4.06, "r²SCAN": 2.36}, "level_above_valence_band_eV": {"HSE06": 0.04, "DD-r²SCAN": 0.26, "HISS": 0.24, "r²SCAN": -0.12}, "distance_between_the_minima_u½Å": {"HSE06": 1.44, "DD-r²SCAN": 1.52, "HISS": 1.86, "r²SCAN": 0.54}, "longest_move_of_an_atom_Å": {"HSE06": 0.09, "DD-r²SCAN": 0.09, "HISS": 0.12, "r²SCAN": 0.03}, "part_of_each_relaxation_energy_from_ions_beyond_the_cell_eV": 0.14, "states": [{"charge": 1, "net_spin_μB": 2, "structure_in_HSE06": "One B lies on a 4-fold site of Ga, with 4 N at 1.61 to 1.67 Å. One Cd lies on a 4-fold site of Ga, with 4 N at 2.11 to 2.26 Å. Those two atoms are 3.26 Å apart.", "relaxation_is_a_rough_one_from_an_extended_curve_in": "HSE06 and DD-r²SCAN", "relaxation_energy_eV": {"HSE06": 0.32, "DD-r²SCAN": 0.32, "HISS": 0.46, "r²SCAN": 0.17}, "phonon_energy_meV": {"HSE06": 25, "DD-r²SCAN": 27, "HISS": 29, "r²SCAN": 26}, "Huang_Rhys_factor": {"HSE06": 8.3, "DD-r²SCAN": 8.2, "HISS": 13.0, "r²SCAN": 2.5}}, {"charge": 0, "net_spin_μB": 1, "structure_in_HSE06": "One B lies on a 4-fold site of Ga, with 4 N at 1.61 to 1.66 Å. One Cd lies on a 4-fold site of Ga, with 4 N at 2.14 to 2.35 Å. Those two atoms are 3.28 Å apart.", "relaxation_energy_eV": {"HSE06": 0.38, "DD-r²SCAN": 0.44, "HISS": 0.61, "r²SCAN": 0.18}, "phonon_energy_meV": {"HSE06": 32, "DD-r²SCAN": 34, "HISS": 35, "r²SCAN": 33}, "Huang_Rhys_factor": {"HSE06": 9.1, "DD-r²SCAN": 10.0, "HISS": 15.0, "r²SCAN": 2.7}}], "electron_capture": {"reaction": "B_Ga–Cd_Ga(+1) + e⁻ → B_Ga–Cd_Ga(0)", "centre": "attractive", "energy_released_eV": {"HSE06": 3.18, "DD-r²SCAN": 3.43, "HISS": 3.82, "r²SCAN": 2.48}, "barrier_rests_on_an_extended_curve_in": "HSE06, DD-r²SCAN, HISS and r²SCAN", "barrier_on_the_curves_eV": {"HSE06": "over 2.5", "DD-r²SCAN": "over 2.5", "HISS": "over 2.5", "r²SCAN": "over 2.5"}, "Marcus's_barrier_eV": {"HSE06": "over 2.5", "DD-r²SCAN": "over 2.5", "HISS": "over 2.5", "r²SCAN": "over 2.5"}, "emitted_light_eV": {"HSE06": 2.79, "DD-r²SCAN": 2.99, "HISS": 3.22, "r²SCAN": 2.3}, "its_width_at_0_K_eV": {"HSE06": 0.35, "DD-r²SCAN": 0.36, "HISS": 0.4, "r²SCAN": 0.28}, "doubts_on_the_cross_section": "In HSE06 the capture releases over three times its relaxation energy, where one vibration gives far too little, and other routes usually take over. The coupling along the line is very weak, as it is where symmetry forbids it, so other vibrations, or a band just past the edge, may carry the capture. An attractive centre often captures much faster through its hydrogen-like states.", "direct_multiphonon_cross_section_at_300_K_cm²": {"HSE06": "under 1e-24", "DD-r²SCAN": "under 1e-24", "HISS": "under 1e-24", "r²SCAN": "under 1e-24"}, "in_HSE06": {"coupling_eV_per_u½Å": 0.0024, "coupling_taken_at": "B_Ga–Cd_Ga(+1)", "Sommerfeld_factor_at_300_K": 7.4}}, "hole_capture": {"reaction": "B_Ga–Cd_Ga(0) + h⁺ → B_Ga–Cd_Ga(+1)", "centre": "neutral", "energy_released_eV": {"HSE06": 0.04, "DD-r²SCAN": 0.26, "HISS": 0.24, "r²SCAN": -0.12}, "barrier_rests_on_an_extended_curve_in": "HSE06 and DD-r²SCAN", "barrier_on_the_curves_eV": {"HSE06": 0.07, "DD-r²SCAN": 0.0, "HISS": 0.04, "r²SCAN": 0.12}, "Marcus's_barrier_eV": {"HSE06": 0.07, "DD-r²SCAN": 0.01, "HISS": 0.04, "r²SCAN": 0.12}, "absorbed_light_that_frees_the_carrier_eV": {"HSE06": 0.42, "DD-r²SCAN": 0.7, "HISS": 0.84, "r²SCAN": 0.07}, "direct_multiphonon_cross_section_at_300_K_cm²": {"HSE06": 5.5e-17, "DD-r²SCAN": 9.1e-16, "HISS": 3.4e-16, "r²SCAN": 6.9e-19}, "its_range_among_the_hybrids_in_decades": 1.2, "in_HSE06": {"coupling_eV_per_u½Å": 0.0096, "coupling_taken_at": "B_Ga–Cd_Ga(+1)", "Sommerfeld_factor_at_300_K": 1.0, "coefficient_at_300_K_cm³_per_s": 5.6e-10, "cross_section_cm²": {"150 K": 4.1e-17, "450 K": 6.6e-17}, "its_activation_energy_near_300_K_eV": 0.01}}, "agreement_between_methods": {"the_level_lies": {"in the gap's lower half": "HSE06, DD-r²SCAN and HISS", "outside the gap": "r²SCAN"}, "the_lower_barrier_on_the_curves_is": {"the hole's": "HSE06, DD-r²SCAN, HISS and r²SCAN"}, "the_electron's_capture_is": {"inverted": "HSE06, DD-r²SCAN, HISS and r²SCAN"}, "the_hole's_capture_is": {"not inverted": "HSE06, DD-r²SCAN, HISS and r²SCAN"}, "range_of_λ_among_the_hybrids_as_percent_of_its_mean": 44}, "atoms_in_HSE06": {"orbital_that_takes_the_carrier": "By Löwdin's projections at x = 0.5 and one k-point, which can make like atoms differ, it has 30% on N7 (mostly p) and 20% on N6 (mostly p), and 12% on the half of the atoms that is furthest from the defect.", "bonds_and_near_distances_that_change_most_Å_from_+1_to_0": ["N1–Cd1 2.262 → 2.354", "N7–Cd1 2.223 → 2.149", "Ga2–N6 1.953 → 1.903", "N7–Ga1 1.950 → 1.901", "N7–Ga3 1.966 → 1.917", "N5–Cd1 2.112 → 2.145"], "columns": "atom | place at x = 0, in Å from the defect's middle | move to x = 1, in Å | moments at x = 0 and 1, in μB | Bader charges likewise", "nearest_atoms": ["B1 | -0.79 -1.43 0.04 | 0.00 0.00 0.00 | 0.01 0.01 | 2.19 2.19", "Cd1 | 0.79 1.43 -0.04 | 0.06 0.00 0.07 | 0.13 0.06 | 1.04 1.02", "N1 | -0.94 0.06 -0.57 | -0.03 -0.01 -0.01 | 0.50 0.57 | -1.47 -1.43", "N2 | -2.13 -2.17 -0.52 | 0.00 0.00 0.00 | 0.07 0.07 | -1.75 -1.75", "N3 | 0.59 -2.15 -0.52 | 0.00 0.01 0.00 | 0.01 0.00 | -1.78 -1.79", "N4 | -0.76 -1.38 1.71 | 0.00 0.01 0.00 | 0.00 0.00 | -1.77 -1.78", "N5 | 0.82 3.44 -0.67 | 0.00 0.00 -0.02 | 0.03 0.01 | -1.62 -1.64", "N6 | 2.57 0.38 -0.65 | 0.01 0.01 -0.04 | 0.29 0.05 | -1.49 -1.63", "N7 | 0.84 1.39 2.18 | -0.02 0.01 0.00 | 0.44 0.04 | -1.40 -1.63", "Ga1 | -0.80 0.41 2.57 | 0.03 0.03 0.02 | 0.01 0.00 | 1.68 1.68", "Ga2 | 2.44 0.47 -2.60 | 0.01 0.00 0.01 | 0.01 0.00 | 1.69 1.69", "Ga3 | 0.84 3.30 2.64 | -0.01 -0.04 0.01 | 0.01 0.00 | 1.69 1.69", "Ga4 | 2.48 0.45 2.65 | -0.05 0.03 -0.01 | 0.01 0.00 | 1.69 1.69"]}, "curves_in_HSE06": {"columns": "x | Q in u½Å | the cell's energy in eV above its own minimum, of B_Ga–Cd_Ga(+1) | of B_Ga–Cd_Ga(0). Brackets mark a point that the curve leaves out, as one charge's electrons are changing their state there or before it, and a dash one that wasn't obtained.", "points": ["-3.87 | -5.56 | 2.615 | –", "-2.91 | -4.18 | 1.423 | –", "-1.92 | -2.76 | 0.604 | –", "-0.95 | -1.37 | 0.147 | (0.657)", "0.00 | 0.00 | 0.000 | 0.241", "0.25 | 0.36 | 0.010 | 0.138", "0.50 | 0.72 | 0.038 | 0.062", "0.75 | 1.08 | (0.081) | 0.016", "1.00 | 1.44 | (0.132) | 0.000", "1.75 | 2.51 | (0.350) | 0.147", "2.50 | 3.59 | (0.817) | 0.611", "3.24 | 4.66 | – | 1.410", "4.01 | 5.77 | – | 2.611"]}, "host_crystal": {"primitive_cell_Å": ["3.1839 0.0000 0.0000", "-1.5920 2.7574 0.0000", "0.0000 0.0000 5.1846"], "supercell_matrix": [[3, -1, 1], [-2, -3, 2], [1, -2, -2]], "nearest_image_Å": 12.6, "means_over_directions_in_r²SCAN": {"optical_permittivity": 5.43, "static_permittivity": 9.95, "mean_longitudinal_optical_phonon_meV": 91}, "masses_of_one_band_and_valley_in_HSE06": {"electron": {"density_of_states": 0.2, "harmonic_mean": 0.2}, "hole": {"density_of_states": 1.4, "harmonic_mean": 0.51}}}, "notes_on_the_results": {"notes_with_values_in_HSE06_unless_they_name_another_method": ["The search for starts, in HSE06 or r²SCAN, met a state well under its own lowest B_Ga–Cd_Ga(+1), at this charge or another, in which the host had rearranged further or another defect had formed. That state wasn't taken as a start.", "In r²SCAN the level lies outside the gap, so one of the two charges would give up its carrier to a band.", "In r²SCAN the carrier's orbital reaches across much of the cell, so its values may depend on the cell's size."]}, "run_times": ["HSE06 relaxation and search for lower electronic states in our DFT code, 3 runs (156 atoms): 25 to 32 s each on one H100.", "HSE06 in our DFT code: both charges' relaxations, the points of both curves, and the searches for lower electronic states (156 atoms): 185 s on one H100.", "HSE06 relaxation of the perfect supercell, and band edges in the primitive cell, in our DFT code (156 atoms): 19 s on one H200.", "HSE06 electron–phonon couplings with the band edges in our DFT code (156 atoms): 164 s on one H100.", "DD-r²SCAN in our DFT code: both charges' relaxations, the points of both curves, and the searches for lower electronic states (156 atoms): 237 s on one H100.", "DD-r²SCAN relaxation of the perfect supercell, and band edges in the primitive cell, in our DFT code (156 atoms): 17 s on one H200.", "HISS in our DFT code: both charges' relaxations, the points of both curves, and the searches for lower electronic states (156 atoms): 244 s on one H100.", "HISS relaxation of the perfect supercell, and band edges in the primitive cell, in our DFT code (156 atoms): 28 s on one H200.", "r²SCAN in our DFT code: both charges' relaxations, the points of both curves, and the searches for lower electronic states (156 atoms): 1,328 s on 32 vCPUs (Intel Xeon Platinum 8488C).", "r²SCAN relaxation of the perfect supercell, and band edges in the primitive cell, in our DFT code (156 atoms): 12 s on one H200."]}